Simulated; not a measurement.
{"material": "amorphous SiO₂/largely crystalline HfO₂ with an oxide layer of 75% Mo and 25% Ti", "family": "dipole layers between amorphous silica and largely crystalline hafnia", "design": {"dopant": "Mo", "codopant": "Ti", "share": 25}, "added_cations_1e14_per_cm2": {"Mo": 5.44, "Ti": 1.81}, "method": "Learned potentials made this structure. NEP89 quenched the two films, and PET-MAD relaxed them, and then, with every mass set to 25 u, melted the middle of the stack at 5000 K, held it at 3200 K for 4.5 ps, cooled it to 1400 K in 9 ps and then to 100 K, and relaxed it. r²SCAN at 500 eV (PAW, Γ point, dipole correction) then relaxed it for up to 12 steps, towards 0.12 eV/Å. Atoms tagged 0 stayed where the potentials put them, and those tagged 2 moved as one body. The undoped stacks' and crystalline oxides' values were calculated beforehand in the DFT code, with the same PAW files. A threshold shift is the vacuum step of a blank, which is the same stack with a layer of HfO₂, less this stack's.", "check_against_measurements": "This method missed its check: for six elements, differences between mean shifts were 0.32 V off, where 0.25 was allowed and predicting no change gives 0.44. That supports a large change's direction, and not its size. The other quantities are unchecked. No measured shift was compared for Mo. Measured with Ti alone, in other stacks: about +0.25 V for 1 nm of its oxide (Maeng et al., Applied Physics Letters 96, 082905, 2010).", "limits": "There is no silicon channel, gate metal or fixed charge, and the layer was put at the interface by hand. The potentials have no explicit long-range electrostatics. PET-MAD's energies favour large dipoles more than r²SCAN's do, so it probably exaggerates differences between layers. The slab's free faces can set its gap. The melt's height is fixed by an assumed volume for each oxide, which the added thickness mostly repeats.", "note": "This is one small glass. Its step scatters from glass to glass by 0.6 to 1.2 V, depending on the layer, so only the mean of many is a prediction. A state's shares are as the DFT code divides it among the atoms, and another division would give other shares.", "zero_of_the_shifts": "The blank only adds HfO₂ to HfO₂, which should shift nothing, yet its vacuum step lies 0.26 ± 0.05 V from that of the stack with no layer, for an unknown cause. So the zero of these shifts is unsure by about that much, and those from the blank were mostly more negative than the measured ones.", "threshold_shift_of_all_cells_V": {"mean": -0.298, "standard_error": 0.073, "cells": 119, "mean_from_the_stack_with_no_layer": -0.015}, "r2SCAN": {"vacuum_step_hafnia_less_silica_eV": -0.968, "slab_gap_eV": 1.975, "highest_filled_state_shares": {"Si": 0.0, "O": 0.95, "Hf": 0.04, "Mo": 0.0, "Ti": 0.0}, "lowest_empty_state_shares": {"Si": 0.02, "O": 0.38, "Hf": 0.0, "Mo": 0.6, "Ti": 0.0}, "threshold_shift_V": -0.576, "largest_force_left_eV_per_angstrom": 0.205, "dopants": {"Mo": {"effective_coordination_number": 4.27, "oxygen_bond_angstrom": 1.804, "share_of_its_oxygens_on_Si": 0.15, "share_of_its_oxygens_on_Hf": 0.42}, "Ti": {"effective_coordination_number": 4.38, "oxygen_bond_angstrom": 1.844, "share_of_its_oxygens_on_Si": 0.22, "share_of_its_oxygens_on_Hf": 0.33}}, "Si_O_Si_bridges": 45, "oxygens_on_one_Si": 6, "O_O_bonds": 0}, "structure_from_the_learned_potentials": {"cell_angstrom": [10.5, 10.5, 30.0], "elements": "Si O Si Si Si O O O O Si O O Si O O O O O Si O O Si O O Si Si O Si O Si O O O O Si O O Si O Si O O O Si Si O Si Si Si O Si O O O Si O O O O O O O O Si O O O O O Si O O Hf O Hf O O O O O O Hf O O O Hf Hf O Hf O O Hf Hf Hf O O Hf O Hf O O Hf Hf Hf O Hf O O O Hf O O Hf Hf Hf O O O O O O Hf O O Hf O O O O O O O O O O Hf O O Hf Hf O O O O O O Mo Mo O O O O Mo Mo Ti O O Ti O O O O O O Mo O O Mo O O O O O O", "tags": "000010011100010000011100110110011101101110000110110000111001101111001000221212122212212122222111211121122122221122122121122111222221111112111111111111111111111111111111111111", "positions_angstrom": [[8.664, 9.329, 6.075], [10.185, 8.838, 6.014], [7.684, 6.596, 5.928], [7.259, 2.282, 8.354], [8.035, 8.696, 11.397], [2.057, 10.131, 5.996], [5.978, 1.662, 7.561], [2.596, 5.242, 10.618], [3.712, 7.154, 12.006], [2.805, 2.389, 8.913], [9.453, 3.037, 5.082], [3.985, 9.291, 7.472], [4.941, 5.082, 6.102], [10.095, 10.359, 9.222], [10.035, 4.465, 7.331], [1.264, 8.725, 8.06], [8.048, 9.364, 7.596], [1.68, 3.224, 8.128], [7.469, 8.053, 8.395], [3.465, 9.937, 12.485], [3.569, 7.376, 9.4], [1.892, 9.973, 12.06], [6.226, 5.941, 5.585], [8.746, 0.332, 5.465], [5.266, 4.381, 9.042], [3.79, 6.312, 10.609], [8.416, 2.32, 7.239], [9.123, 0.716, 10.204], [4.17, 3.198, 9.164], [5.539, 1.998, 6.015], [4.389, 0.881, 5.744], [0.572, 6.141, 12.139], [0.16, 7.941, 10.293], [7.805, 1.323, 9.524], [3.386, 0.126, 6.786], [2.194, 2.014, 10.352], [0.301, 4.858, 9.753], [2.026, 5.938, 5.949], [8.627, 10.206, 11.37], [3.648, 6.63, 13.571], [6.749, 3.706, 8.967], [6.88, 1.986, 5.092], [7.811, 8.13, 5.327], [4.512, 8.522, 8.773], [0.859, 4.606, 8.245], [10.006, 1.922, 10.807], [0.99, 2.108, 11.415], [1.22, 8.806, 6.439], [1.104, 4.976, 11.159], [5.13, 5.432, 10.289], [9.922, 4.499, 5.702], [8.8, 5.603, 5.306], [1.813, 5.718, 7.55], [5.887, 7.891, 8.254], [0.081, 7.656, 11.896], [1.048, 3.605, 12.033], [4.916, 7.269, 14.289], [4.932, 5.23, 7.705], [3.539, 5.602, 5.483], [1.878, 9.825, 10.434], [1.269, 0.913, 12.478], [0.9, 5.006, 5.186], [4.796, 9.535, 10.038], [0.723, 9.217, 9.467], [7.948, 8.069, 9.912], [9.02, 7.801, 12.314], [4.967, 3.49, 5.791], [1.839, 7.519, 5.696], [1.034, 8.735, 12.656], [8.409, 1.913, 5.668], [7.998, 6.759, 7.543], [3.024, 1.074, 8.029], [6.209, 5.236, 23.392], [7.321, 3.486, 23.102], [4.745, 0.072, 20.781], [10.042, 10.484, 22.904], [3.372, 8.857, 21.018], [7.651, 1.737, 24.916], [4.184, 6.989, 16.762], [4.842, 1.734, 24.868], [10.041, 3.479, 22.9], [3.545, 10.483, 24.491], [7.016, 0.494, 16.1], [2.072, 10.483, 23.099], [7.322, 10.488, 23.103], [1.947, 8.761, 19.543], [0.957, 1.733, 23.381], [6.115, 4.834, 21.105], [0.959, 8.733, 23.384], [2.4, 8.734, 24.914], [2.4, 1.736, 24.907], [8.797, 3.483, 24.489], [0.959, 5.232, 23.382], [9.672, 3.386, 20.769], [8.731, 1.637, 20.629], [8.699, 8.845, 20.628], [6.21, 8.738, 23.39], [5.919, 8.759, 21.242], [9.782, 7.024, 20.787], [8.266, 3.861, 19.139], [4.793, 10.486, 22.908], [4.41, 7.092, 20.836], [1.9, 5.342, 19.646], [8.796, 10.486, 24.491], [7.653, 5.234, 24.918], [1.872, 1.845, 19.499], [10.094, 1.734, 24.861], [4.843, 5.235, 24.867], [2.071, 6.983, 23.1], [6.206, 1.737, 23.392], [0.618, 7.05, 19.348], [3.186, 3.743, 19.122], [3.545, 6.982, 24.492], [3.543, 3.483, 24.491], [9.857, 0.06, 20.824], [10.04, 6.982, 22.9], [4.843, 8.733, 24.864], [10.074, 1.508, 16.68], [2.4, 5.233, 24.913], [1.596, 0.156, 15.297], [1.814, 8.434, 17.29], [8.799, 6.984, 24.492], [7.653, 8.74, 24.918], [0.664, 1.775, 21.273], [4.573, 3.296, 20.789], [5.938, 6.883, 19.565], [4.792, 6.984, 22.908], [10.095, 5.232, 24.857], [4.792, 3.484, 22.909], [2.072, 3.485, 23.096], [10.095, 8.729, 24.86], [4.973, 2.028, 18.921], [8.625, 5.25, 21.121], [3.095, 7.024, 19.27], [5.826, 1.773, 21.361], [7.075, 8.569, 19.363], [0.677, 5.315, 21.264], [7.321, 6.987, 23.108], [5.08, 0.205, 17.708], [4.515, 3.47, 17.621], [3.485, 5.231, 21.048], [0.687, 8.729, 21.253], [0.666, 3.51, 19.385], [5.071, 1.904, 16.419], [3.274, 1.696, 20.933], [5.53, 1.151, 11.355], [5.742, 1.417, 14.691], [7.259, 5.231, 19.634], [6.247, 10.413, 19.374], [6.894, 2.506, 14.162], [0.811, 0.064, 19.341], [6.507, 8.754, 11.918], [8.174, 9.562, 16.191], [1.164, 1.6, 16.063], [3.119, 3.608, 14.404], [5.981, 8.771, 17.568], [1.435, 3.013, 14.864], [5.364, 8.28, 15.82], [4.51, 9.834, 15.854], [8.604, 9.184, 17.887], [5.843, 10.458, 13.626], [2.351, 1.886, 17.458], [3.533, 10.238, 18.931], [1.763, 5.605, 17.349], [5.177, 10.08, 11.782], [8.312, 6.682, 19.152], [2.379, 6.989, 14.657], [2.446, 6.993, 16.533], [3.456, 5.036, 13.339], [3.756, 4.233, 15.901], [9.521, 9.71, 15.202], [5.944, 4.598, 18.406], [7.224, 8.256, 15.362], [4.195, 2.154, 13.976]]}, "structure_after_r2SCAN": {"cell_angstrom": [10.5, 10.5, 30.0], "elements": "Si O Si Si Si O O O O Si O O Si O O O O O Si O O Si O O Si Si O Si O Si O O O O Si O O Si O Si O O O Si Si O Si Si Si O Si O O O Si O O O O O O O O Si O O O O O Si O O Hf O Hf O O O O O O Hf O O O Hf Hf O Hf O O Hf Hf Hf O O Hf O Hf O O Hf Hf Hf O Hf O O O Hf O O Hf Hf Hf O O O O O O Hf O O Hf O O O O O O O O O O Hf O O Hf Hf O O O O O O Mo Mo O O O O Mo Mo Ti O O Ti O O O O O O Mo O O Mo O O O O O O", "tags": "000010011100010000011100110110011101101110000110110000111001101111001000221212122212212122222111211121122122221122122121122111222221111112111111111111111111111111111111111111", "positions_angstrom": [[8.664, 9.329, 6.075], [10.185, 8.838, 6.014], [7.684, 6.596, 5.928], [7.259, 2.282, 8.354], [8.036, 8.675, 11.369], [2.057, 10.131, 5.996], [5.978, 1.662, 7.561], [2.638, 5.269, 10.753], [3.921, 7.08, 12.113], [2.804, 2.388, 8.918], [9.453, 3.037, 5.082], [3.985, 9.291, 7.472], [4.941, 5.082, 6.102], [10.107, 10.352, 9.23], [10.035, 4.465, 7.331], [1.264, 8.725, 8.06], [8.048, 9.364, 7.596], [1.68, 3.224, 8.128], [7.469, 8.053, 8.395], [3.523, 9.926, 12.47], [3.603, 7.386, 9.484], [1.936, 9.966, 12.07], [6.226, 5.941, 5.585], [8.746, 0.332, 5.465], [5.27, 4.376, 9.037], [3.86, 6.304, 10.68], [8.416, 2.32, 7.239], [9.133, 0.712, 10.209], [4.172, 3.197, 9.154], [5.539, 1.998, 6.015], [4.389, 0.881, 5.744], [0.553, 6.14, 12.164], [0.196, 7.941, 10.311], [7.822, 1.332, 9.52], [3.386, 0.126, 6.786], [2.205, 2.028, 10.363], [0.36, 4.88, 9.763], [2.026, 5.938, 5.949], [8.601, 10.199, 11.354], [4.131, 6.496, 13.635], [6.755, 3.707, 8.952], [6.88, 1.986, 5.092], [7.811, 8.13, 5.327], [4.512, 8.522, 8.773], [0.859, 4.606, 8.245], [10.027, 1.896, 10.831], [1.01, 2.109, 11.441], [1.22, 8.806, 6.439], [1.119, 4.982, 11.198], [5.166, 5.412, 10.289], [9.922, 4.499, 5.702], [8.8, 5.603, 5.306], [1.813, 5.718, 7.55], [5.887, 7.891, 8.254], [0.097, 7.661, 11.913], [1.028, 3.606, 12.049], [5.43, 7.177, 14.261], [4.932, 5.23, 7.705], [3.539, 5.602, 5.483], [1.899, 9.832, 10.441], [1.316, 0.908, 12.494], [0.9, 5.006, 5.186], [4.808, 9.593, 9.991], [0.742, 9.216, 9.48], [8.015, 8.043, 9.884], [9.033, 7.828, 12.319], [4.967, 3.49, 5.791], [1.839, 7.519, 5.696], [1.077, 8.726, 12.661], [8.409, 1.913, 5.668], [7.998, 6.759, 7.543], [3.024, 1.074, 8.029], [6.738, 5.058, 23.473], [7.849, 3.309, 23.182], [5.286, -0.076, 20.831], [10.571, 10.306, 22.985], [3.938, 8.613, 21.121], [8.18, 1.56, 24.996], [4.802, 6.824, 16.785], [5.371, 1.556, 24.948], [10.57, 3.302, 22.98], [4.073, 10.306, 24.571], [7.875, 0.113, 15.742], [2.601, 10.305, 23.179], [7.851, 10.311, 23.183], [2.536, 8.548, 19.638], [1.486, 1.556, 23.462], [6.58, 4.862, 21.347], [1.488, 8.556, 23.464], [2.929, 8.557, 24.994], [2.928, 1.558, 24.987], [9.325, 3.306, 24.569], [1.488, 5.055, 23.462], [10.251, 3.188, 20.844], [9.301, 1.464, 20.645], [9.264, 8.71, 20.677], [6.738, 8.56, 23.471], [6.488, 8.513, 21.269], [10.368, 6.883, 20.876], [8.831, 3.791, 19.208], [5.322, 10.309, 22.988], [5.011, 6.853, 20.894], [2.451, 5.128, 19.699], [9.325, 10.308, 24.571], [8.182, 5.057, 24.998], [2.465, 1.668, 19.56], [10.623, 1.557, 24.941], [5.372, 5.057, 24.947], [2.6, 6.806, 23.18], [6.735, 1.559, 23.472], [1.202, 6.86, 19.435], [3.692, 3.481, 19.174], [4.074, 6.805, 24.572], [4.071, 3.306, 24.571], [10.437, -0.108, 20.893], [10.568, 6.805, 22.981], [5.372, 8.556, 24.944], [10.742, 1.203, 16.488], [2.928, 5.056, 24.993], [2.32, -0.04, 15.149], [2.398, 8.235, 17.357], [9.328, 6.806, 24.572], [8.182, 8.562, 24.998], [1.215, 1.619, 21.34], [5.168, 3.176, 20.837], [6.529, 6.608, 19.524], [5.32, 6.806, 22.988], [10.623, 5.054, 24.937], [5.32, 3.306, 22.989], [2.6, 3.308, 23.176], [10.624, 8.551, 24.94], [5.302, 1.582, 19.019], [9.091, 5.048, 21.331], [3.69, 6.808, 19.318], [6.382, 1.616, 21.409], [7.647, 8.36, 19.424], [1.163, 5.106, 21.304], [7.85, 6.81, 23.188], [5.582, -0.104, 17.78], [5.122, 3.107, 17.77], [3.984, 5.026, 21.102], [1.226, 8.535, 21.335], [1.204, 3.301, 19.427], [5.97, 1.632, 16.575], [3.82, 1.515, 21.023], [5.502, 1.203, 11.339], [6.493, 1.146, 14.749], [7.844, 5.08, 19.894], [6.804, 10.194, 19.42], [7.575, 2.243, 14.111], [1.408, -0.133, 19.437], [6.488, 8.697, 11.797], [8.885, 9.142, 16.185], [1.866, 1.358, 15.989], [3.867, 3.492, 14.567], [6.593, 8.557, 17.595], [2.17, 2.842, 14.89], [5.988, 8.05, 15.829], [5.211, 9.65, 15.834], [9.181, 8.949, 17.932], [6.136, 10.412, 13.464], [2.977, 1.582, 17.468], [4.083, 9.88, 18.985], [2.353, 5.384, 17.439], [5.214, 10.113, 11.748], [8.922, 6.517, 19.341], [2.91, 6.772, 14.777], [3.043, 6.785, 16.649], [4.12, 4.893, 13.423], [4.477, 4.069, 16.113], [10.343, 9.058, 15.367], [6.301, 4.048, 19.06], [7.869, 7.832, 15.448], [4.904, 2.046, 14.253]]}, "run_times": ["melt and quench of 2 cells with the learned potential PET-MAD, 64 runs (174 atoms): 2,381 to 6,620 s each on 4 vCPUs (AMD EPYC, Intel Xeon).", "r²SCAN relaxation, 127 runs (174 atoms): 99 to 1,526 s each on 16 vCPUs (AMD EPYC, Intel Xeon).", "HSE06 single point, 4 runs (174 atoms): 614 to 946 s each on 16 vCPUs (AMD EPYC, Intel Xeon)."]}